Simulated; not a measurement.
{"formula": "KC3O4N3", "space_group": "C2/m", "property": "effective masses", "method": {"name": "r²SCAN without spin–orbit coupling or phonons, as the bare bands' conductivity masses, averaged over each edge's carriers at 300 K", "program": "The DFT code and BoltzTraP2 26.3.1", "known_error": "In our tests against HSE06 with spin–orbit coupling, r²SCAN's mean masses were 8% off for the electrons of 12 semiconductors and 13% off for the holes of nine, which were mostly too light."}, "notes": ["A carrier's mass is the harmonic mean over directions.", "The distance to the next band is the least at one k-point, among the states within 0.1 eV of the edge.", "Coordinates of k are in the reciprocal axes of the conventional cell.", "The remaining notes are on the crystal's structure and ground state.", "The gap in r²SCAN is typically 20 to 30% too narrow, by our tests."], "structure": {"cell": {"a": 11.751, "b": 9.658, "c": 5.267, "beta": 112.05}, "sites": [["K", "4i", 0.1654, 0, 0.3703], ["C", "4g", 0, 0.4262, 0], ["C", "8j", 0.081, 0.3893, 0.8661], ["O", "8j", 0.0534, 0.1553, 0.8117], ["O", "8j", 0.1917, 0.2518, 0.6901], ["N", "4i", 0.3708, 0, 0.2082], ["N", "8j", 0.1105, 0.2586, 0.7871]], "relaxed_in": "r²SCAN", "starting_structure": "a measured one from the Crystallography Open Database"}, "values": {"electron_mass_mₑ": 1.6, "electron_masses_by_direction_mₑ": {"along b": 0.8, "at 20° from [101]": 2.2, "at 24° from [10−1]": 7.3}, "electron_density_of_states_mass_mₑ": 2.1, "effective_density_of_conduction_states_at_300_K_per_cm3": 7.7e+19, "conduction_bottom_at": "zone-boundary point k = (1, 0, 0)", "distance_to_the_next_conduction_band_eV": 0.6, "hole_mass_mₑ": 1.3, "hole_masses_by_direction_mₑ": {"at 5° from [10−1]": 1.0, "along b": 1.1, "at 25° from the normal to the ab plane": 2.5}, "hole_density_of_states_mass_mₑ": 1.3, "effective_density_of_valence_states_at_300_K_per_cm3": 3.8e+19, "valence_top_at": "zone-boundary point k = (1, 0, −0.5)", "distance_to_the_next_valence_band_eV": 1.11}, "ground_state": {"method": "r²SCAN", "program": "dft", "energy_above_hull_meV_per_atom": 700, "magnetic_order": "none"}, "run_times": {"this_property": ["r²SCAN single point with band energies, 5 runs (22 atoms, 36 k-points): from 8 s (bands at 66 k-points) to 22 s (bands at 292 k-points) on 16 vCPUs (AMD EPYC), summing to 81 s.", "BoltzTraP2, band interpolation and Boltzmann transport (22 atoms, 3 bands, 573 irreducible k-points): 8 s on 4 vCPUs (AMD EPYC).", "Together these used 22 vCPU-minutes."]}}